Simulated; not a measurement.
{"formula": "WTe2", "space_group": "P-6m2", "property": "lattice thermal conductivity", "of": {"temperature_K": 300}, "method": {"name": "the phonons' Boltzmann equation with three-phonon, four-phonon and isotope scattering, and wave-like tunnelling between branches, on forces from r²SCAN+rVV10", "program": "The DFT code, phono3py 4.13 and FourPhonon 1.3, with our own scripts for the force constants", "known_error": "In our test of r²SCAN+rVV10 near 300 K on 14 crystals of layers or chains, and none of molecules, it was typically a factor of 1.4 from the measured value, and mostly too high."}, "notes": ["The conductivity is a mean over directions, for the perfect lattice as it is at 0 K, whether or not that survives to this temperature.", "The force constants were fitted to the forces in 90 randomly displaced supercells, with Born charges found by perturbation theory with r²SCAN.", "Across weak bonds the value is the least sure: in three layered crystals, other random supercells moved it by 11 to 24%, and the ratio of the best direction to the worst by up to 37%.", "The strongest bonds set the cubic forces' share, which says little of a loosely held atom.", "The carriers' medians are weighted by the heat that each mode carries, and that of the free path needn't be the product of the other two. These medians follow whichever modes still carry the heat, so more scattering can raise them.", "The carriers' speed along a direction is only its part that way, and the figures that name no direction are of the mean.", "Branches are counted from the lowest at each wavevector.", "The phonons' mesh has 675 wavevectors, and a listed mode's share of the heat is that of all its equivalent wavevectors together. The modes nearest Γ also stand for the longer waves that the mesh misses, so their shares, and those of the lowest frequencies, depend on the mesh.", "The grains' walls are taken to scatter every phonon. The values by axis within one grain include tunnelling.", "An element's sites are numbered in the order in which the structure lists them.", "Wavevectors q are in the reciprocal axes of the conventional cell.", "The values leave out spin–orbit coupling.", "The remaining notes are on the crystal's structure and ground state.", "Without spin–orbit coupling, a narrow gap in r²SCAN+rVV10 of a compound of Sb, Te, Hg or Tl can be too wide as well as too narrow.", "With spin–orbit coupling a gap in r²SCAN+rVV10 is usually too narrow, so it needn't be nearer the real one than the gap without."], "caution": "Some of these results are doubtful; see the notes after them.", "structure": {"cell": {"a": 3.543, "c": 28.902}, "sites": [["W", "1a", 0, 0, 0], ["W", "1d", "1/3", "2/3", 0.5], ["W", "2g", 0, 0, 0.2526], ["Te", "2g", 0, 0, 0.4378], ["Te", "2h", "1/3", "2/3", 0.0622], ["Te", "2i", "2/3", "1/3", 0.1904], ["Te", "2i", "2/3", "1/3", 0.3148]], "relaxed_in": "r²SCAN+rVV10", "starting_structure": "a calculated one from the Open Quantum Materials Database"}, "values": {"conductivity_W_per_m_K": 20, "conductivity_by_axis_W_per_m_K": {"a": 29, "b": 29, "c": 0.95}, "isotopically_pure_conductivity_W_per_m_K": 20, "conductivity_in_100_nm_grains_W_per_m_K": 8.3, "conductivity_by_axis_within_one_100_nm_grain_W_per_m_K": {"a": 12, "b": 12, "c": 0.33}, "frequency_below_which_heat_is_carried_in_100_nm_grains_cm-1": {"50%": 58, "90%": 93}, "percent_of_heat_by_the_lowest_three_branches_in_100_nm_grains": 25, "lattice_thermal_diffusivity_mm2_per_s": 13, "isochoric_heat_capacity_MJ_per_m3_K": 1.51, "heat_carriers": {"median_free_path_nm": 150, "median_speed_km_per_s": 2.2, "median_lifetime_ps": 60, "percent_of_heat_capacity_that_carries_half_the_heat": 2.4}, "heat_carriers_along_the_best_direction": {"median_speed_km_per_s": 1.8, "median_lifetime_ps": 59, "percent_of_heat_capacity_that_carries_half_the_heat": 1.7}, "heat_carriers_along_the_worst_direction": {"median_speed_km_per_s": 1.2, "median_lifetime_ps": 160, "percent_of_heat_capacity_that_carries_half_the_heat": 0.07}, "frequency_below_which_heat_is_carried_cm-1": {"50%": 46, "90%": 79}, "percent_of_heat_by_frequency_cm-1": {"0 to 20": 10, "20 to 30": 19, "30 to 40": 15, "40 to 50": 17, "50 to 60": 11, "60 to 70": 11, "70 to 80": 6, "80 to 90": 4, "90 to 100": 3, "over 100": 3}, "percent_of_heat_by_branch": {"1": 9, "2": 8, "3": 8, "4": 6, "5": 8, "6": 6, "7 to 36": 55}, "modes_that_carry_the_most_heat": [{"branch": 9, "at": "q = (1/15, 0, 1/3)", "equivalent_wavevectors": 12, "frequency_cm-1": 28, "speed_km_per_s": 3.5, "lifetime_ps": 150, "percent_of_heat": 4.6}, {"branch": 8, "at": "q = (1/15, 0, 0)", "equivalent_wavevectors": 6, "frequency_cm-1": 27, "speed_km_per_s": 3.6, "lifetime_ps": 190, "percent_of_heat": 3.5}, {"branch": 10, "at": "q = (1/15, 0, 1/3)", "equivalent_wavevectors": 12, "frequency_cm-1": 29, "speed_km_per_s": 3.5, "lifetime_ps": 140, "percent_of_heat": 2.6}, {"branch": 3, "at": "q = (1/15, 0, 1/3)", "equivalent_wavevectors": 12, "frequency_cm-1": 18, "speed_km_per_s": 2.3, "lifetime_ps": 210, "percent_of_heat": 2.6}, {"branch": 2, "at": "q = (1/15, 0, 0)", "equivalent_wavevectors": 6, "frequency_cm-1": 18, "speed_km_per_s": 2.4, "lifetime_ps": 250, "percent_of_heat": 1.8}, {"branch": 11, "at": "q = (1/15, 0, 1/3)", "equivalent_wavevectors": 12, "frequency_cm-1": 30, "speed_km_per_s": 3.0, "lifetime_ps": 68, "percent_of_heat": 1.5}, {"branch": 9, "at": "q = (1/15, 1/15, 1/3)", "equivalent_wavevectors": 12, "frequency_cm-1": 45, "speed_km_per_s": 3.2, "lifetime_ps": 81, "percent_of_heat": 1.5}, {"branch": 4, "at": "q = (1/15, 0, 1/3)", "equivalent_wavevectors": 12, "frequency_cm-1": 19, "speed_km_per_s": 2.2, "lifetime_ps": 150, "percent_of_heat": 1.4}], "heat_capacity_weighted_anharmonic_linewidth_percent_of_frequency": 0.36, "cubic_forces_at_classical_thermal_displacements_percent_of_harmonic": 14, "four_phonon_percent_of_heat_carrying_phonons_scattering": 4, "tunnelling_percent_of_conductivity": 0}, "ground_state": {"method": "r²SCAN+rVV10", "program": "dft", "energy_above_hull_meV_per_atom": 40, "magnetic_order": "none"}, "notes_on_the_results": {"notes": ["The conductivity would be 5% higher without four-phonon scattering, and 17% lower in the relaxation-time approximation.", "Our own correction for the longest sound waves, which phono3py's mesh samples poorly, gives 7% of the conductivity.", "By the fitted force constants, the lowest optical mode at Γ is 9 cm⁻¹, moving the atoms mostly perpendicular to c, with 58% of its kinetic energy on Te (42% on Te2 and 10% on Te1) and 42% on W (31% on W1); and the lowest mode of the waves that double the cell, at A, is 5 cm⁻¹, moving the atoms mostly perpendicular to c, with 58% of its kinetic energy on Te (23% on Te1 and 18% on Te4) and 42% on W (25% on W3 and 16% on W2). Under 40 cm⁻¹ the fit can be off by tens of cm⁻¹, and can hide a weak instability. A mode can be low because its atoms are heavy, so these shares needn't show which atom is held most loosely.", "In its harmonic spectrum, by frozen waves, a mode at Γ or on the zone's boundary is too soft, beside the calculation's noise, to be sure of its frequency or that it's real.", "The remaining notes are on the crystal's structure and ground state.", "The crystal lies 40 meV per atom above another structure of this formula, one from the Materials Project in space group Pmn2_1."]}, "run_times": {"this_property": ["Drawing of randomly displaced supercells: 1 s on 4 vCPUs (Intel Xeon).", "r²SCAN+rVV10 single point, 94 runs: from 10 s (36 atoms, 10 k-points) to 34 s (60 atoms, 10 k-points) on 16 vCPUs (AMD EPYC), summing to 32 min.", "r²SCAN DFPT permittivity and Born charges with their ground state (12 atoms, 162 k-points, further k-points of its own for the field's response): 62 s on 16 vCPUs (AMD EPYC).", "phono3py and FourPhonon, phonon Boltzmann transport with three-phonon scattering and randomly sampled four-phonon processes, after a fit of force constants to given forces (12 atoms, 675 three-phonon q-points): 4.1 min on 16 vCPUs (AMD EPYC).", "Together these used 10 vCPU-hours."]}}